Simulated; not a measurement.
{"formula": "LaThN2I", "space_group": "P2_1/m", "property": "band gap under pressure", "method": {"name": "r²SCAN+rVV10, from cells of slightly less and more volume with the shape and atoms relaxed, at 0 K", "program": "dft", "known_error": "In our tests of r²SCAN on nine mostly stiff crystals without moments, the gap's dE/d ln V was on average 1.0 eV from the measured one and its dE/dP 7 meV per GPa, though a soft crystal's error per GPa can be many times that."}, "notes": ["The slopes leave out spin–orbit coupling, which can change them.", "The remaining notes are on the crystal's structure and ground state.", "The gap in r²SCAN+rVV10 is typically 20 to 30% too narrow, by our tests."], "caution": "The crystal's structure or ground state is in some doubt; see the notes after the results.", "structure": {"cell": {"a": 7.46, "b": 4.282, "c": 8.322, "beta": 105.96}, "sites": [["La", "2e", 0.1529, 0.25, 0.4177], ["Th", "2e", 0.1426, 0.25, 0.9066], ["N", "2e", 0.9845, 0.25, 0.112], ["N", "2e", 0.9955, 0.25, 0.633], ["I", "2e", 0.5429, 0.25, 0.2542]], "relaxed_in": "r²SCAN+rVV10", "starting_structure": "a calculated one from the Alexandria database"}, "values": {"gap_slope_with_pressure_meV_per_GPa": null, "gap_slope_with_log_volume_eV": null, "least_direct_gap_slope_with_log_volume_eV": 3.26, "hydrostatic_bulk_modulus_GPa": 48.7}, "ground_state": {"method": "r²SCAN+rVV10", "program": "dft", "energy_above_hull_meV_per_atom": 10, "band_gap_eV": 2.37, "band_gap_with_spin_orbit_eV": 2.35, "magnetic_order": "none"}, "notes_on_the_results": {"notes": ["With 2% less and more volume (steps of 0.02 in ln V), and the shape and atoms relaxed, the pressure changes by +1.02 and −0.93 GPa, which is a bulk modulus of 48.7 GPa. Each 1% of volume changes a by 0.59%, b by 0.22% and c by 0.15%, and the angles too.", "The r²SCAN+rVV10 gap changes by −60 meV when squeezed and by +27 meV when stretched. Those make no single slope, as the bottom of the conduction bands moves to another k-point when squeezed. The squeezed side alone gives a dE/d ln V of 3.00 eV and the stretched side 1.33, and neither counts as a result.", "The least direct gap changes by −66 meV when squeezed and by +64 meV when stretched, so its dE/d ln V is 3.26 eV and its dE/dP is −67.0 meV per GPa.", "The remaining notes are on the crystal's structure and ground state.", "The crystal lies 10 meV per atom above another structure of this formula, one from our own calculations in space group I4mm."]}, "run_times": {"this_property": ["r²SCAN+rVV10 relaxation in a fixed cell, 9 runs (10 atoms, 160 k-points): from 12 s to 37 s (both of those: 6 steps) on 16 vCPUs, summing to 3.4 min.", "r²SCAN+rVV10 single point with band energies, 3 runs (10 atoms, 36 k-points): from 5 s (bands at 50 k-points) to 15 s (bands at 64 k-points) on 16 vCPUs, summing to 25 s.", "Together these used 62 vCPU-minutes."]}}